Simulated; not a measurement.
{"subject": "Diffusion of one Ga adatom on Ni(100)", "series": ["Adatoms on Ni(100), in which the adatom changes", "Ga adatoms on metals' fcc (100) faces, in which the substrate's metal changes"], "substrate": "The cell has Ni₈₀ and one adatom, in 10.05 × 10.05 Å at 90°, and is 23.0 Å high. It was cut from the fcc crystal (a = 3.554 Å in RPBE), with close-packed rows along x, and its lowest 32 atoms are held. In RPBE the slab's moments of over 0.3 μB are all parallel. The clean slab was relaxed in each semilocal method, also from one random shake, which found nothing lower by over 0.02 eV. No other reconstruction was tried, whatever the real face does.", "method": {"RPBE": "Plane-wave PAW in the DFT code, with a cutoff of 420 eV (the middle of a smooth one), 3 × 3 k-points centred on Γ, Gaussian smearing of 0.15 eV extrapolated to zero, and a dipole correction. Spin is collinear, with a free moment. Each site and saddle is converged to 0.03 eV/Å on DFT's own forces, and each saddle's DFT curvature along its path is negative or nearly zero, unless a doubt says otherwise. Forces had an SCF tolerance of 1e-6 eV an atom, which is looser than the default. Each energy had the default, and the program's search for lower electronic states. In a magnetic slab that search keeps the order of the slab's moments.", "r²SCAN+rVV10": "Converged in the same way at its own lattice constant (-2.5%), with a cutoff of 510 eV. Its points began at RPBE's, and it had no search of its own for other sites or paths.", "search": "The learned potential PET-OMat-S v1.0.0, corrected to this case's 47 RPBE points, proposed the structures. From 5 unlike places it found 1 site and traced 1 path between sites, and 2 exchanges with one surface atom, of which DFT followed the lowest if it came within about 0.6 eV of the hops. Every energy here is DFT's, but which sites a saddle joins, and the stability of each point in other directions, rest on that corrected potential.", "left_out": "The energies have no zero-point or thermal part, and no spin–orbit coupling. The cell is neutral, and the surface has no defects but those named."}, "known_errors": ["Against 87 measured barriers on flat faces, mostly of metals, r²SCAN+rVV10's median error is 26% (0.08 eV), more often too high than too low, which misses our mark of 20%. Between cases that share an adatom or a substrate and differ by over 0.1 eV, it has the right order in 169 of 186 pairs, with a mean error of 47% of the mean difference. The measurements have errors too, and those of different laboratories sometimes differ severalfold. On the 67 that all three have, the median errors are 25% in r²SCAN+rVV10, 26% in PBEsol and 19% in RPBE.", "Against 26 measured adsorption energies of metal atoms, nearly all on metals, r²SCAN+rVV10's median error is 26% (0.53 eV; always guessing the measured median gives 15%), and it binds too strongly in 21. That misses our mark of 10%.", "A harder search from other starts, begun on another potential, was made for 24 random cases of this sort. It changed none of 31 barriers by over 0.03 eV, and 2 more had a value in only one of the searches. Rearranged structures are only met by chance, and it met one over 0.1 eV below the usual search's lowest in 1 of those cases. In one its lowest site was 1.6 eV (20%) higher.", "In 15 random cases on flat metals, two more layers with a finer k-mesh and more vacuum changed barriers by a mean of 0.01 eV (2% of their mean size) and at most 0.03 eV, and adsorption energies by a mean of 0.04 eV (1% or less of their mean size) and at most 0.14 eV. In 1 case the larger cell gave no barrier. In one more the two cells' lowest sites were unlike structures, 2.8 eV apart.", "In 11 random cases on flat metals, a wider cell changed barriers by a mean of 0.01 eV (3% of their mean size) and at most 0.07 eV, and adsorption energies by a mean of 0.04 eV (1% of their mean size) and at most 0.11 eV. In one more the two cells' lowest sites were unlike structures, 1.1 eV apart."], "meanings": "An adsorption energy is from the clean slab and the free atom, and is negative where the atom binds. A barrier for hopping is the highest saddle on the lowest route that was found from the adatom's lowest site to a copy of it, less that site's energy. A structure counts as rearranged, and not as a site, if an atom of the slab has left its place, or if the adatom lies over 2 Å below where it would touch the slab from above (by covalent radii). In an exchange the adatom takes a surface atom's place, and that atom becomes the adatom. Its barrier also counts from the lowest site.", "energies_eV": {"barrier for hopping, in the easiest direction": {"RPBE": 0.416, "r²SCAN+rVV10": 0.561}, "barrier for exchange with a surface atom": {"RPBE": 0.962, "r²SCAN+rVV10": 1.12}, "adsorption energy": {"RPBE": -3.263, "r²SCAN+rVV10": -4.134}}, "rates_per_second": {"about": "At 25, 100, 250 and 400 °C, for crossing one copy of that saddle from the site that its barrier counts from, by transition-state theory with no tunnelling or recrossing. Every method takes RPBE's prefactors, which treat the adatom alone, on a held slab, as a quantum harmonic oscillator. The prefactors haven't been checked against measurements, and an error of 0.1 eV in a barrier changes a rate 49-fold at 25 °C and 5.6-fold at 400 °C.", "hopping, in the easiest direction": {"prefactor": "4.6e12, 4.6e12, 4.6e12, 4.6e12 (from vibrations of 3.3, 3.3 and 4.3 THz at the site, and 2.4 and 4.3 THz across the saddle)", "RPBE": "4.3e5, 1.1e7, 4.5e8, 3.5e9", "r²SCAN+rVV10": "1.5e3, 1.2e5, 1.8e7, 2.9e8"}, "exchange with a surface atom": {"prefactor": "4.6e12, 4.6e12, 4.6e12, 4.6e12 (assumed to be that for hopping in the easiest direction, so these rates may be tenfold off or more)", "RPBE": "2.5e-4, 4.7e-1, 2.5e3, 2.9e5", "r²SCAN+rVV10": "5.4e-7, 3.4e-3, 7.4e1, 1.9e4"}}, "routes_in_RPBE": {"barrier for hopping, in the easiest direction": "Routes of this height span the whole plane. On the corrected potential one of them has 1 move, of 2.5 Å, and advances by (0.0, 2.5) Å.", "barrier for exchange with a surface atom": "On the corrected potential the Ni atom that is pushed out ends 3.6 Å from where the adatom was."}, "sites_and_saddles_in_RPBE": {"lowest site": {"place": "a fourfold hollow", "nearest_neighbours_A": "4 Ni at 2.44", "height_over_the_clean_slab's_outermost_atom_A": 1.66, "most_displaced_atom_of_the_slab": "Ni, by 0.04 Å", "adatom's_Bader_charge_e": 0.26, "adatom's_Hirshfeld_moment_muB_along_the_top_layer's": -0.06, "change_in_the_work_function_eV": -0.16, "atoms_around_the_adatom_A": "Ga 0.00 0.00 0.00; Ni 1.28 -1.28 -1.64; Ni -1.28 1.28 -1.64; Ni 1.28 1.28 -1.64; Ni -1.28 -1.28 -1.64; Ni 0.00 0.00 -3.37"}, "saddle of the hop": {"energy_over_the_lowest_site_eV": 0.416, "place": "a bridge", "nearest_neighbours_A": "1 Ni at 2.39, 1 Ni at 2.40", "height_over_the_clean_slab's_outermost_atom_A": 2.02, "most_displaced_atom_of_the_slab": "Ni, by 0.02 Å", "adatom's_Bader_charge_e": 0.31, "adatom's_Hirshfeld_moment_muB_along_the_top_layer's": -0.1, "change_in_the_work_function_eV": -0.22, "adatom's_rough_share_of_the_motion_along_the_path": 0.98, "atoms_around_the_adatom_A": "Ga 0.00 0.00 0.00; Ni -1.26 0.00 -2.04; Ni 1.26 0.00 -2.04; Ni -1.25 2.50 -2.01; Ni 1.26 2.50 -2.01; Ni -1.25 -2.50 -2.01; Ni 1.26 -2.50 -2.01; Ni 0.00 1.26 -3.76; Ni 0.00 -1.26 -3.76"}, "saddle of the exchange": {"energy_over_the_lowest_site_eV": 0.962, "nearest_neighbours_A": "3 Ni at 2.35, 1 Ni at 2.55", "height_over_the_clean_slab's_outermost_atom_A": 1.18, "most_displaced_atom_of_the_slab": "Ni, by 1.54 Å, with its neighbours 2 Ni at 2.27, 1 Ga at 2.35, 1 Ni at 2.56, 1 Ni at 2.71 Å", "adatom's_Bader_charge_e": 0.26, "adatom's_Hirshfeld_moment_muB_along_the_top_layer's": -0.07, "change_in_the_work_function_eV": -0.08, "adatom's_rough_share_of_the_motion_along_the_path": 0.32, "atoms_around_the_adatom_A": "Ga 0.00 0.00 0.00; Ni 1.80 -0.95 -1.18; Ni -0.95 1.80 -1.18; Ni -1.66 -1.66 -0.16; Ni 1.61 1.61 -1.14; Ni 0.37 0.37 -2.84; Ni -2.12 0.42 -2.88; Ni 0.42 -2.12 -2.88; Ni -0.77 -3.47 -1.19; Ni -3.47 -0.77 -1.19; Ni -3.40 1.70 -1.21; Ni 1.70 -3.40 -1.21; Ni -2.06 -2.06 -2.81; Ni 2.90 0.40 -2.91; Ni 0.40 2.90 -2.91"}, "end of the exchange": {"nearest_neighbours_A": "1 Ni at 2.40, 2 Ni at 2.50, 1 Ni at 2.57, 2 Ni at 2.62, 2 Ni at 2.63, 1 Ni at 2.72", "height_over_the_clean_slab's_outermost_atom_A": 0.24, "most_displaced_atom_of_the_slab": "Ni, by 2.45 Å, with its neighbours 1 Ni at 2.36, 1 Ni at 2.37, 1 Ni at 2.38, 1 Ga at 2.40 Å", "place": "in the place of the atom that it pushed out", "adatom's_Bader_charge_e": 0.34, "adatom's_Hirshfeld_moment_muB_along_the_top_layer's": -0.06, "change_in_the_work_function_eV": -0.26, "atoms_around_the_adatom_A": "Ga 0.00 0.00 0.00; Ni -1.40 -1.39 1.36; Ni -0.07 2.49 -0.24; Ni 2.49 -0.07 -0.24; Ni 1.18 1.18 -1.95; Ni -0.08 -2.61 -0.20; Ni -2.61 -0.08 -0.20; Ni 1.17 -1.33 -1.94; Ni -1.33 1.17 -1.94; Ni -1.33 -1.34 -1.96; Ni 2.44 2.44 -0.25; Ni -2.59 2.43 -0.25; Ni 2.43 -2.59 -0.25; Ni -2.63 -2.63 -0.23; Ni -0.08 -0.08 -3.74"}}, "clean_surface": {"work_function_eV": {"RPBE": 4.72, "r²SCAN+rVV10": 5.06}, "top_layer's_d_band_centre_from_the_Fermi_level_eV": {"RPBE": {"Ni": -1.35}}, "largest_Hirshfeld_moment_of_an_atom_muB": {"RPBE": 0.75, "r²SCAN+rVV10": 0.79}}, "free_atom": {"moment_muB": {"RPBE": 1.0, "r²SCAN+rVV10": 1.0}}, "run_times": ["r²SCAN+rVV10 relaxation of a bulk metal in the DFT code (1 atoms): 9 s on 8 vCPUs (AMD EPYC).", "r²SCAN+rVV10 relaxation of a clean slab (80 atoms): 512 s on 16 vCPUs (AMD EPYC).", "RPBE relaxation of a bulk metal in the DFT code (1 atoms): 8 s on 8 vCPUs (AMD EPYC).", "RPBE relaxation of a clean slab, 2 runs (80 atoms): 27 to 224 s each on 16 vCPUs (AMD EPYC).", "search for sites and paths on the learned potential PET-OMat-S v1.0.0 (81 atoms): 64 s on 8 vCPUs (Intel Xeon).", "RPBE single points that steer the search in the DFT code, 5 runs (81 atoms): 10 to 17 s each on one H100.", "search for sites and paths on the learned potential PET-OMat-S v1.0.0, corrected to the DFT points so far, 4 runs (81 atoms): 112 to 208 s each on 8 vCPUs (AMD EPYC, Intel Xeon).", "RPBE points that settle a minimum, and its search for lower states, in the DFT code, 3 runs (81 atoms): 32 to 97 s each on one H100.", "RPBE points that settle a saddle, and its search for lower states, in the DFT code, 3 runs (81 atoms): 37 to 53 s each on one H100.", "RPBE single point of a clean slab, with the search for lower states, in the DFT code (80 atoms): 217 s on 16 vCPUs (AMD EPYC).", "RPBE states of a free atom in the DFT code (1 atoms): 42 s on 8 vCPUs (AMD EPYC).", "RPBE single points for the adatom's vibrations in the DFT code, 2 runs (81 atoms): 25 to 42 s each on one H100.", "r²SCAN+rVV10 single point of a clean slab, with the search for lower states, in the DFT code (80 atoms): 424 s on 16 vCPUs (AMD EPYC).", "r²SCAN+rVV10 states of a free atom in the DFT code (1 atoms): 92 s on 8 vCPUs (AMD EPYC).", "r²SCAN+rVV10 points that settle a minimum, and its search for lower states, in the DFT code (81 atoms): 91 s on one H100.", "r²SCAN+rVV10 points that settle a saddle, and its search for lower states, in the DFT code, 2 runs (81 atoms): 50 to 59 s each on one H100."]}